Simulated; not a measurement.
{"formula": "Ca2Ti3O8", "space_group": "C2/m", "property": "effective masses", "method": {"name": "r²SCAN without spin–orbit coupling or phonons, as the bare bands' conductivity masses, averaged over each edge's carriers at 300 K", "program": "The DFT code and BoltzTraP2 26.3.1", "known_error": "In our tests against HSE06 with spin–orbit coupling, r²SCAN's mean masses were 8% off for the electrons of 12 semiconductors and 13% off for the holes of nine, which were mostly too light."}, "notes": ["A carrier's mass is the harmonic mean over directions.", "The distance to the next band is the least at one k-point, among the states within 0.1 eV of the edge.", "Coordinates of k are in the reciprocal axes of the conventional cell.", "The remaining notes are on the crystal's structure and ground state.", "In a wide-gap oxide of Ti, V, Nb, Ta, Mo or W, the gap in r²SCAN is typically 0 to 15% below the measured edge of absorption, by our tests."], "structure": {"cell": {"a": 11.133, "b": 6.07, "c": 5.05, "beta": 110.51}, "sites": [["Ca", "4i", 0.2747, 0, 0.8383], ["Ti", "2a", 0, 0, 0], ["Ti", "4h", 0, 0.2662, 0.5], ["O", "4i", 0.0995, 0, 0.4054], ["O", "4i", 0.3965, 0, 0.548], ["O", "8j", 0.1037, 0.2201, 0.8932]], "relaxed_in": "r²SCAN", "starting_structure": "a calculated one from the Materials Project"}, "values": {"electron_mass_mₑ": 2.3, "electron_masses_by_direction_mₑ": {"at 6° from c": 1.6, "along b": 1.9, "at 6° from the normal to the bc plane": 6.2}, "electron_density_of_states_mass_mₑ": 3.4, "effective_density_of_conduction_states_at_300_K_per_cm3": 1.6e+20, "conduction_bottom_at": "zone-boundary point k = (0, 0, 0.5)", "distance_to_the_next_conduction_band_eV": 0.09, "hole_mass_mₑ": 2.4, "hole_masses_by_direction_mₑ": {"at 2° from c": 2.0, "along b": 2.7, "at 2° from the normal to the bc plane": 2.7}, "hole_density_of_states_mass_mₑ": 5.5, "effective_density_of_valence_states_at_300_K_per_cm3": 3.2e+20, "valence_top_at": "near k = (0, 0.55, 0)", "distance_to_the_next_valence_band_eV": 0.11}, "ground_state": {"method": "r²SCAN", "program": "dft", "energy_above_hull_meV_per_atom": 9, "magnetic_order": "none"}, "run_times": {"this_property": ["r²SCAN single point with band energies, 5 runs (13 atoms, 60 k-points): from 6 s (bands at 261 k-points) to 9 s (bands at 294 k-points) on 16 vCPUs (AMD EPYC), summing to 36 s.", "r²SCAN single point with band energies (13 atoms, 60 k-points, bands at 1 k-point): 12 s on 4 vCPUs (Intel Xeon).", "BoltzTraP2, band interpolation and Boltzmann transport (13 atoms, 6 bands, 627 irreducible k-points): 10 s on 4 vCPUs (Intel Xeon).", "Together these used 11 vCPU-minutes."]}}